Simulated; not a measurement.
{"formula": "LiSrSmS3", "space_group": "C2/m", "property": "refractive index and optical absorption", "method": {"name": "r²SCAN by independent particles, moved to HSE06's gap, without excitons, local fields, phonons or spin–orbit coupling", "program": "our DFT code", "known_error": "We have no test with 4f electrons held in the core, and in our tests on 54 other crystals with direct gaps over 1.2 eV, it missed the refractive index measured below the gap by 3% on average."}, "notes": ["The 4f electrons of Sm are held in the core, so every transition from or to them is missing, and the real crystal can absorb light below these onsets.", "The onsets share the error of HSE06's gap. In our tests on six semiconductors with 4f electrons in the core, HSE06's gap was narrower than the measured one, mostly an edge of absorption, by 0.35 eV on average and by up to 0.6.", "Coordinates of k are in the reciprocal axes of the conventional cell.", "The remaining notes are on the crystal's structure and ground state.", "Sm is calculated as trivalent, with its 4f electrons held in the core, so their moment and levels are left out. Its PAW file is pslibrary's, regenerated with an added f projector that was set by agreement with VASP.", "Sm's empty 4f level may really lie below the conduction band, and narrow the gap.", "The gap in r²SCAN is typically 20 to 30% too narrow, by our tests."], "values": {"refractive_index_at_long_wavelengths": 2.26, "electronic_permittivity": 5.1, "refractive_index_at_589_nm": 2.37, "refractive_index_at_589_nm_by_polarisation": {"along c": 2.34, "perpendicular to the bc plane": 2.39, "along b": 2.4}, "birefringence_at_long_wavelengths": 0.052, "birefringence_at_589_nm": 0.064, "abbe_number": null, "onset_of_direct_absorption_at_1_per_μm_eV": 3.09, "onset_above_band_gap_eV": 0.63, "onset_of_direct_absorption_at_10_per_μm_eV": 3.65, "direct_absorption_at_589_nm_per_μm": 0, "efficiency_of_an_ideal_solar_cell_0.5_μm_thick_by_direct_absorption_percent": 3.9}, "structure": {"cell": {"a": 17.199, "b": 4.019, "c": 8.372, "beta": 104.28}, "sites": [["Li", "4i", -0.0022, 0, 0.7001], ["Sr", "4i", 0.3673, 0, 0.9347], ["Sm", "4i", 0.3342, 0, 0.4081], ["S", "2a", 0, 0, 0], ["S", "2d", 0, 0.5, 0.5], ["S", "4i", 0.1662, 0, 0.3565], ["S", "4i", 0.1757, 0, 0.8216]], "relaxed_in": "r²SCAN", "starting_structure": "a calculated one from the Open Quantum Materials Database"}, "ground_state": {"method": "r²SCAN", "program": "our DFT code", "energy_above_hull_meV_per_atom": 0, "magnetic_order_without_4f_moments": "none"}, "notes_on_the_results": {"notes": ["Every transition is moved up by 0.55 eV, which makes the least direct gap 2.66 eV, as in HSE06. The band gap in HSE06 is 2.46 eV, and without phonons nothing is absorbed between the two.", "The transition across r²SCAN's least direct gap, at the zone-boundary point k = (1, 0, 0), is weak: its Kane energy 2|p|²/m is 0.03 eV, as a mean over polarisations. The first transition at that point whose mean Kane energy is 1 eV or more lies 0.87 eV higher.", "Direct absorption that is under 1 per μm, but can still matter in a thick piece, begins at the least direct gap of 2.66 eV.", "Some polarisation reaches 1 per μm at 2.86 eV, and at 3.29 eV all of them do, a spread of 0.43 eV. The first polarisation lies nearly perpendicular to the bc plane and the last at 21° from a, 44° apart. In between, the strongest absorption falls back to 1.4 per μm, at 3.14 eV.", "Up to 10 eV, the mean ε₂, smoothed by 0.1 eV, has a peak of 8.2 at 7.4 eV.", "The mean index rises by 0.1015 from 656 to 486 nm, for an Abbe number of 13.5, which doesn't count, since the crystal absorbs at or near those wavelengths.", "Sunlight (AM1.5G) offers 6.7 mA/cm² above the band gap of 2.46 eV, of which a film 500 nm thick on a mirror, with no reflection at its front, absorbs 2.0 by direct transitions. With only the radiative loss of a perfect absorber with that gap, a film's efficiency would be 3.9%."]}, "run_times": {"this_property": ["Our DFT code, HSE06 single point with band energies (12 atoms, 36 k-points, bands at 4 k-points): 2.1 min on 16 vCPUs (Intel Xeon).", "Our DFT code, r²SCAN single point with independent-particle optics (12 atoms, 80 k-points, 115 bands, k·p interpolation between the k-points): 55 s on 4 vCPUs (Intel Xeon).", "Our DFT code, r²SCAN single point with independent-particle optics (12 atoms, 80 k-points, 1 k-point for the optics, 41 empty bands): 29 s on 4 vCPUs (Intel Xeon).", "Together these used 39 vCPU-minutes."]}}